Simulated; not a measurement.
{"formula": "V3O7", "space_group": "P1", "property": "magnetic ground state among collinear orders", "method": {"name": "r²SCAN+U+rVV10 (U = 1 eV on V)", "program": "dft", "known_error": "On oxides and halides with a U in our tests, it told rightly whether a magnet has a net moment or is an antiferromagnet in 158 of 184, missed measured ordered moments by 0.3 μB on average, and gave an order to 10 of 11 that really have none. Its competing phases and elements may have used any of our builds. Put on one zero, their energies agreed within 0.13 meV per atom in nine of ten, but about one magnetic run in fifty ended in another state."}, "notes": ["The moments are spins alone, and a site's is that within a sphere whose radius is about 0.4 of its atom's shortest bond.", "A label such as V18 counts that element's sites, in the structure's order.", "A U can give moments to a compound with one d electron that really has none, as it does the metal SrVO₃, and VO₂, whose ions really pair."], "caution": "Some of these results are doubtful; see the notes after them.", "values": {"magnetic_order": "ferrimagnetic", "kind_of_order_is_decided_in_this_method": true, "net_moment_μB_per_formula_unit": 0.33, "magnetisation_T": 0.028, "site_moments_μB": {"V18": 0.03, "V8": 0.04, "V12": 0.63, "V10": 0.63, "V11": -0.63, "V1": -0.6, "V2": 0.59, "V3": 0.6, "V6": 0.05, "V14": 0.04, "O23": -0.12, "O18": -0.12, "O21": 0.12, "O39": 0.11, "O41": -0.11, "O2": -0.11}, "list_of_orders_from_another_structure_or_filling": [{"order": "spins opposed in 2/3 of the V–V pairs at 5.24 Å", "energy_meV_per_magnetic_atom": -4.3}, {"order": "spins opposed in 1/3 of the V–V pairs at 5.24 Å", "energy_meV_per_magnetic_atom": -4.2}, {"order": "spins opposed in 5/9 of the V–V pairs at 5.24 Å", "energy_meV_per_magnetic_atom": -4.2}, {"order": "the ground state's order (spins opposed in 4/9 of the V–V pairs at 5.24 Å)", "energy_meV_per_magnetic_atom": -4.2}, {"order": "parallel spins", "energy_meV_per_magnetic_atom": 0}]}, "structure": {"cell": {"a": 9.545, "b": 10.013, "c": 10.137, "alpha": 61.38, "beta": 84.43, "gamma": 81.53}, "sites": [["V", "1a", 0, 0, 0], ["V", "1a", 0.0229, 0.5105, 0.5143], ["V", "1a", 0.0804, 0.4747, 0.0275], ["V", "1a", 0.1378, 0.8082, 0.3682], ["V", "1a", 0.1885, 0.8518, 0.8483], ["V", "1a", 0.2206, 0.3231, 0.3216], ["V", "1a", 0.2942, 0.9831, 0.0899], ["V", "1a", 0.3294, 0.4324, 0.5072], ["V", "1a", 0.3699, 0.5608, 0.9536], ["V", "1a", 0.4926, 0.7602, 0.4196], ["V", "1a", 0.5346, 0.8977, 0.8425], ["V", "1a", 0.5735, 0.3231, 0.2737], ["V", "1a", 0.6444, 0.994, 0.045], ["V", "1a", 0.6755, 0.4633, 0.5141], ["V", "1a", 0.7234, 0.5147, 0.9905], ["V", "1a", 0.7856, 0.8335, 0.3327], ["V", "1a", 0.8417, 0.8066, 0.8585], ["V", "1a", 0.8645, 0.3295, 0.3529], ["O", "1a", 0.0326, 0.3948, 0.243], ["O", "1a", 0.0676, 0.3559, 0.972], ["O", "1a", 0.0977, 0.9608, 0.1769], ["O", "1a", 0.1108, 0.8813, 0.4745], ["O", "1a", 0.1563, 0.3641, 0.4782], ["O", "1a", 0.1753, 0.652, 0.8896], ["O", "1a", 0.1868, 0.9599, 0.676], ["O", "1a", 0.2039, 0.5991, 0.4896], ["O", "1a", 0.2042, 0.9755, 0.9376], ["O", "1a", 0.2435, 0.1474, 0.3779], ["O", "1a", 0.2715, 0.4188, 0.1157], ["O", "1a", 0.3094, 0.1455, 0.0682], ["O", "1a", 0.3281, 0.8306, 0.2849], ["O", "1a", 0.3606, 0.3064, 0.6723], ["O", "1a", 0.38, 0.765, 0.9008], ["O", "1a", 0.3903, 0.3806, 0.3547], ["O", "1a", 0.4218, 0.5147, 0.8283], ["O", "1a", 0.435, 0.8064, 0.5441], ["O", "1a", 0.4711, 0.9401, 0.0113], ["O", "1a", 0.4835, 0.5479, 0.463], ["O", "1a", 0.4993, 0.0225, 0.6772], ["O", "1a", 0.5331, 0.4926, 0.0715], ["O", "1a", 0.5507, 0.1605, 0.2992], ["O", "1a", 0.5981, 0.8973, 0.2471], ["O", "1a", 0.6197, 0.1696, 0.99], ["O", "1a", 0.6657, 0.3443, 0.4237], ["O", "1a", 0.6659, 0.7208, 0.8728], ["O", "1a", 0.6744, 0.3543, 0.6864], ["O", "1a", 0.6948, 0.666, 0.473], ["O", "1a", 0.7135, 0.9532, 0.885], ["O", "1a", 0.7464, 0.4423, 0.8837], ["O", "1a", 0.7721, 0.3582, 0.1851], ["O", "1a", 0.794, 0.9518, 0.3895], ["O", "1a", 0.8295, 0.919, 0.1256], ["O", "1a", 0.8677, 0.4563, 0.4395], ["O", "1a", 0.8853, 0.8517, 0.6915], ["O", "1a", 0.8933, 0.5984, 0.9853], ["O", "1a", 0.9144, 0.1592, 0.4647], ["O", "1a", 0.9377, 0.1663, 0.8882], ["O", "1a", 0.9681, 0.725, 0.3726], ["O", "1a", 0.9721, 0.4694, 0.679], ["O", "1a", 0.9956, 0.8572, 0.9214]], "relaxed_in": "r²SCAN+U+rVV10 (U = 1 eV on V)", "starting_structure": "a calculated one from the Alexandria database"}, "ground_state": {"method": "r²SCAN+U+rVV10", "program": "dft", "energy_above_hull_meV_per_atom": 125}, "notes_on_the_results": {"notes": ["By their coarse meshes of k-points, the list's energies can be several meV off.", "The runs in the list of orders had another structure, spin state or filling of the orbitals than the ground state, so their energies don't measure the coupling of its spins.", "The crystal's relaxation moved far from the starting structure.", "The crystal's relaxation began in space group P31c with 60 atoms in the primitive cell, and didn't keep that symmetry.", "Another structure of this formula, one from the Materials Project in space group C2/c, lies 118 meV per atom below the crystal.", "Spins are opposed in all of the V1–V3 pairs at 5.07 Å and in none of the V2–V3 pairs at 5.09 Å.", "This is the lowest state found from 15 collinear starts. The list's distances and energies, per magnetic atom, are from rougher runs with fewer k-points, on the structure to which parallel spins first relaxed. With the two compared states relaxed and with the full k-points, this state lies 13.6 meV per magnetic atom below parallel spins. The order that is lowest in the list ends 9.1 meV per magnetic atom above this one. The list leaves out further states, from −3.9 up. The atoms that count as magnetic here are 1/3 of the V.", "Parallel spins gain 48 meV per magnetic atom by a distortion that changes the crystal's symmetry, to which an opposed order led, and the comparison allows for that.", "The electrons with a U may settle in several states, and this is the lowest that a search found in this cell."]}}